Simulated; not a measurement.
{"step": "the O vacancy + H₂ → 2 H on its cations", "site": "a vacancy of O", "place": "2.0 Å into the amorphous Al₂O₃ from interface 1, the upper cation-terminated (001) face of In₀.₅Ga₀.₅As under Al₂O₃", "stack": "Al₂O₃ on cation-terminated In₀.₅Ga₀.₅As(001)", "series": ["the reactions of one O vacancy (at O184, a vacancy of O) in a stack of Al₂O₃ on cation-terminated In₀.₅Ga₀.₅As(001), by the reagent", "the step the O vacancy + H₂ → 2 H on its cations, at the O vacancy of amorphous Al₂O₃ in a stack of Al₂O₃ on cation-terminated In₀.₅Ga₀.₅As(001), by its depth at interface 1, the upper cation-terminated (001) face of In₀.₅Ga₀.₅As under Al₂O₃"], "model": "The clean cell has 262 atoms and is 11.8 × 11.7 Å in the plane. It repeats 19 Å of In₀.₅Ga₀.₅As and 13 Å of amorphous Al₂O₃, with no vacuum. The cell is a periodic stack of 19 Å of In₀.₅Ga₀.₅As(001), at its own r²SCAN lattice in the plane, and 13 Å of amorphous Al₂O₃, of about 3.2 g/cm³. The alloy is ordered, with In and Ga in alternate planes that are normal to the interface. The channel's two faces have 19 In–O, 14 Ga–O and 2 Ga–H bonds. The film has just enough oxygen to close every shell. The learned potentials NEP89 and PET-MAD melted the film and cooled it over about 140 ps, with restraints that kept the faces' chosen bonds, the layers and a small dipole, and kept it from crystallising. It was chosen from several such quenches for a clean gap and a weak field in the channel, in r²SCAN. r²SCAN made and undid 12 defects in it, to let it settle, and relaxed its atoms and its period. A real interface has many local structures, and this is only one model. The disorder of so small a cell leaves a built-in field of about 0.5 V/nm in the film, in HSE06, which shifts its levels with depth.", "method": "Plane-wave PAW DFT in our DFT code, with waves that fade out about a cutoff of 510 eV and end at 561, the one k-point (¼, ¼, ¼) and 0.01 eV of Gaussian smearing. A model of springs sketched routes for this step, with its possible partners and the sides from which they meet. PET-MAD and another learned potential followed those, and proposed 4 routes. The meta-GGA r²SCAN took a single point at each one's top, and relaxed the ends of the lowest 3, with all atoms free in a fixed lattice. It ran a climbing-image nudged elastic band of five inner images on 3 of them, and the one with about the lowest top is given, with a preference for the named bonds and for low ends. The screened hybrid HSE06 then relaxed that route's ends and band again. The values in the double range-separated hybrid HISS are single points on HSE06's structures. The values in r²SCAN+rVV10 and the GGA RPBE are single points on r²SCAN's structures. The periodic images of each stage's fitted dipole are removed by this study's own model of layered dielectrics. Every functional's start, top and end were solved with a search for lower electronic states. This is one step at one site of one model, and another mechanism can be lower. The energies have no vibrations, tunnelling or temperature.", "known_errors": "Against 10 measured activation energies of H₂'s reaction with dangling bonds and of the H's loss, with zero-point terms, HSE06 was 0.35 eV off on average (16% of their size). That missed our marks, but beat predicting no change between like cases. The others' mean misses were: HISS 0.36 eV (17%), r²SCAN 0.39 eV (18%). At the Si and Ge of a channel, its barriers counted from H₂ in the gas were on average 0.33 eV too low (21%), and its energies to free an H atom 0.48 eV too high (18%). Some of the measured barriers count from H₂ dissolved in the oxide, which could move that first error by 0.1 eV (6%) either way. Those are all in Si, SiGe, SiC or SiO₂, and no other material's, passivant's or step's energy was checked. In 162 cases drawn at random, a wider search from another seed found a top over 0.1 eV lower in r²SCAN for 11, by up to 1.05 eV (65% of its barrier). In 124 cases, VASP's r²SCAN barrier on the same structures differed by 0.01 eV on average (0.9%). A site alone was relaxed once from the clean stack's structure, with no search for lower forms. ", "conventions": "The reaction energy is the end's less the start's. Each is this route's own local minimum, with the reactants or the products side by side, and their lowest form can lie well under it. Atoms keep their numbers in the clean stack, but for added ones and the site's own H, which follow those, and z runs across the layers. Each near atom is given in one periodic image, so a bond may cross the cell's edge. An IAO charge is an atom's charge in our DFT code's intrinsic atomic orbitals.", "bonds_in_HSE06": {"broken": ["Al202–Al207", "H263–H264"], "formed": ["In99–H264", "Al202–H263", "Al207–H263"]}, "barrier_eV": {"HSE06": 0.69, "HISS": 0.7, "r²SCAN+rVV10": 0.69, "RPBE": 0.68}, "reverse_barrier_eV": {"HSE06": 1.8, "HISS": 2.08, "r²SCAN": 1.79, "r²SCAN+rVV10": 1.77, "RPBE": 1.42}, "reaction_energy_eV": {"HSE06": -1.11, "HISS": -1.38, "r²SCAN": -1.13, "r²SCAN+rVV10": -1.08, "RPBE": -0.74}, "eV over the neutral site alone and H₂ in the gas": {"start": {"HSE06": 0.07, "HISS": 0.05, "r²SCAN": 0.0, "r²SCAN+rVV10": -0.11, "RPBE": 0.25}, "end": {"HSE06": -1.04, "HISS": -1.33, "r²SCAN": -1.13, "r²SCAN+rVV10": -1.2, "RPBE": -0.48}}, "agreement_of_the_functionals": {"spread_of_the_barrier": "0.04 eV, or 6% of HSE06's barrier", "all_give_the_reaction_energy_one_sign": true}, "paths": {"HSE06": {"distance_along_it_angstrom": [0.0, 0.71, 1.51, 2.2, 3.21, 4.22, 5.13], "uncorrected_energy_eV": [0.0, 0.02, 0.1, 0.31, 0.69, -0.69, -1.12], "lengths_angstrom": {"In99–H264": [3.76, 3.71, 3.26, 2.82, 2.06, 1.73, 1.73], "Al202–Al207": [2.74, 2.74, 2.71, 2.69, 2.77, 3.07, 3.23], "Al202–H263": [3.51, 3.03, 2.73, 2.48, 2.06, 1.64, 1.59], "Al207–H263": [3.23, 2.88, 2.69, 2.5, 2.21, 1.76, 1.75], "H263–H264": [0.87, 1.87, 2.49]}}, "r²SCAN": {"distance_along_it_angstrom": [0.0, 0.77, 1.49, 2.57, 3.57, 4.56, 5.57], "uncorrected_energy_eV": [0.0, 0.01, 0.04, 0.29, 0.67, -1.13], "lengths_angstrom": {"In99–H264": [3.79, 3.56, 3.53, 2.91, 2.12, 1.74, 1.74], "Al202–Al207": [2.79, 2.79, 2.77, 2.7, 2.76, 3.05, 3.23], "Al202–H263": [3.59, 3.39, 2.96, 2.48, 2.09, 1.66, 1.59], "Al207–H263": [3.25, 3.19, 2.85, 2.52, 2.24, 1.78, 1.74], "H263–H264": [0.74, 0.74, 0.85, 1.78, 2.48]}}}, "hydrogen's_vibrations_in_r²SCAN": {"moving_atoms_with_all_others_held": ["H263", "H264"], "harmonic_modes_per_cm": {"start": [152, 200, 234, 280, 308, 4368], "top": ["303i", 557, 685, 988, 1148, 2580], "end": [391, 682, 788, 976, 1687, 2136], "H₂ in the gas": [4437]}, "zero_point_energy_to_add_eV": {"barrier": {"H": 0.026, "D": 0.018}, "top_over_H₂_in_the_gas": {"H": 0.09, "D": 0.07}, "reverse_barrier": {"H": -0.044, "D": -0.031}, "reaction_energy": {"H": 0.069, "D": 0.049}}}, "rates": {"about": "Estimates as (kT/h) exp(−barrier/kT), with any zero-point term above, and with no entropy or tunnelling. They are for atoms that already lie as at that end, so the supply of a reactant isn't in them. A barrier under 0.15 eV has none, nor has a path with no top between its ends, or an end that is held or that lies over a dip. The isotope ratio is from the harmonic partition functions of the modes above. An error of 0.1 eV is a factor of 18 at 125 °C, and of 6 at 400 °C.", "forward at 125 °C": {"log10_per_second": {"HSE06": 3.9, "HISS": 3.7, "r²SCAN": 4.2, "r²SCAN+rVV10": 3.9, "RPBE": 4.0}, "spread_in_decades": 0.5, "rate_over_that_with_D_for_every_moving_H": 1.9}, "forward at 400 °C": {"log10_per_second": {"HSE06": 7.8, "HISS": 7.7, "r²SCAN": 8.0, "r²SCAN+rVV10": 7.8, "RPBE": 7.9}, "spread_in_decades": 0.3, "rate_over_that_with_D_for_every_moving_H": 1.9}, "reverse at 125 °C": {"log10_per_second": {"HSE06": -9.3, "HISS": -12.9, "r²SCAN": -9.2, "r²SCAN+rVV10": -8.9, "RPBE": -4.5}, "spread_in_decades": 8.4, "rate_over_that_with_D_for_every_moving_H": 1.6}, "reverse at 400 °C": {"log10_per_second": {"HSE06": 0.0, "HISS": -2.1, "r²SCAN": 0.1, "r²SCAN+rVV10": 0.2, "RPBE": 2.8}, "spread_in_decades": 4.9, "rate_over_that_with_D_for_every_moving_H": 1.5}}, "electrons_in_HSE06": {"gap of In₀.₅Ga₀.₅As, eV": 0.52, "start": {"iao_charges": {"H263": 0.0, "H264": 0.02, "Al202": 0.85, "Al207": 1.06, "In99": 0.83}, "localised orbitals over the valence edge of In₀.₅Ga₀.₅As": [{"eV": -0.05, "spin": "both", "filling": 1.0, "largest_shares": {"Al202": 0.34, "Al207": 0.18, "O162": 0.06}}]}, "top": {"iao_charges": {"H263": 0.02, "H264": -0.06, "Al202": 0.87, "Al207": 1.07, "In99": 0.81}, "localised orbitals over the valence edge of In₀.₅Ga₀.₅As": [{"eV": 0.19, "spin": "both", "filling": 1.0, "largest_shares": {"Al202": 0.23, "Al207": 0.13, "H263": 0.12, "H264": 0.1}}]}, "end": {"iao_charges": {"H263": -0.27, "H264": -0.16, "Al202": 1.24, "Al207": 1.3, "In99": 0.69}}}, "ends_in_HSE06": {"start": [{"atom": "H263", "bonds_angstrom": {"H264": 0.746}}, {"atom": "H264", "bonds_angstrom": {"H263": 0.746}}, {"atom": "Al202", "bonds_angstrom": {"O111": 1.786, "O155": 1.819, "O171": 1.92, "Al207": 2.741}, "bond_angles_degrees": [95.6, 99.1, 105.2, 113.2, 113.6, 130.1]}, {"atom": "Al207", "bonds_angstrom": {"O141": 1.806, "O136": 1.841, "O162": 1.851, "O209": 1.889, "Al202": 2.741}}, {"atom": "In99", "bonds_angstrom": {"O105": 2.086, "O111": 2.134, "As89": 2.601, "As96": 2.851}, "bond_angles_degrees": [85.2, 98.4, 103.7, 107.4, 124.7, 134.9]}], "end": [{"atom": "H263", "bonds_angstrom": {"Al202": 1.592, "Al207": 1.748}, "bond_angles_degrees": [151.1]}, {"atom": "H264", "bonds_angstrom": {"In99": 1.729}}, {"atom": "Al202", "bonds_angstrom": {"H263": 1.592, "O111": 1.715, "O155": 1.774, "O171": 1.832}, "bond_angles_degrees": [100.1, 101.1, 102.2, 111.6, 112.6, 128.6]}, {"atom": "Al207", "bonds_angstrom": {"H263": 1.748, "O141": 1.767, "O136": 1.788, "O162": 1.795, "O209": 1.845}}, {"atom": "In99", "bonds_angstrom": {"H264": 1.729, "O105": 2.148, "O111": 2.366, "As89": 2.619, "As96": 2.877}}]}, "near_atoms_in_HSE06_angstrom": {"start": {"H264": [-1.62, -0.82, 0.44], "H263": [-1.59, -0.08, 0.53], "In99": [1.78, -0.29, -1.07], "O111": [1.82, -1.67], "Al202": [1.55, -0.64, 2.0], "H114": [-1.02, -2.76, -0.22], "O162": [0.85, 2.73], "As96": [-0.27, 1.0, -2.57], "Al207": [0.39, 1.83, 2.22], "O105": [2.72, 1.57, -1.07], "O155": [0.29, -1.51, 2.98], "O136": [-0.8, 0.94, 3.3], "Al143": [2.56, 2.57, 0.36], "O106": [-3.32, 1.74, -0.85], "O209": [-1.03, 3.08, 2.23], "Al145": [2.31, -3.35, 0.85], "Al147": [-0.34, -3.14, 2.68], "Al246": [-0.45, 4.12], "O238": [3.44, 1.88, 1.72], "Al181": [-0.38, -0.44, 4.27], "O173": [-3.46, 1.78, 1.96], "O171": [3.3, -0.74, 2.78], "Al174": [-2.18, 2.12, 3.28], "As89": [3.0, -1.77, -2.83], "O141": [1.55, 2.64, 3.34], "O115": [-4.62, -0.59, 0.55], "O137": [4.54, -0.42, 0.28], "Al234": [4.28, 0.38, 1.77], "Al252": [4.22, -2.32, 3.21], "O192": [2.79, -2.68, 4.39], "Al226": [1.17, 3.82, 4.62]}, "top, those over 0.1 Å from the start": {"H264": [0.0, 0.0, 0.0], "H263": [0.35, 0.25], "In99": [1.65, -0.35, -1.19], "O111": [1.91, -1.59, 0.62], "Al202": [1.61, -0.65, 2.11], "As96": [-0.3, 1.06, -2.72], "O105": [2.66, 1.48, -1.02]}, "end, those over 0.1 Å from the start": {"H264": [0.08, -0.23, -0.03], "H263": [1.33, 0.59, 1.96], "In99": [1.46, -0.3, -1.07], "O111": [2.07, -1.73, 0.72], "Al202": [1.76, -0.92, 2.2], "O162": [0.83, 2.66, 0.77], "As96": [-0.34, 1.13, -2.8], "Al207": [0.35, 1.98, 2.36], "O105": [2.62, 1.5, -1.02], "O209": [-1.06, 3.17, 2.3], "Al145": [2.4, -3.43, 0.9], "O171": [3.45, 2.87], "As89": [2.89, -1.72, -2.75], "O115": [-4.52, -0.65, 0.56], "O137": [4.67, -0.39, 0.31], "Al252": [4.33, -2.38, 3.24], "Al226": [1.23, 3.88, 4.68]}}, "other_routes_in_r²SCAN": ["Its top lies 0.11 eV over the given one's.", "Its top lies 0.11 eV over the given one's."], "run_times": ["r²SCAN relaxation in our DFT code (262 atoms): 176 s on 16 vCPUs (AMD EPYC).", "r²SCAN single point with a search for lower states in our DFT code, 5 runs (261 to 263 atoms): 114 to 863 s each on 32 vCPUs (AMD EPYC, Intel Xeon).", "sketches of the reaction's routes from a model of springs: 4 s on 2 vCPUs (AMD EPYC).", "searches for saddles and their ends with a learned potential, and not DFT (263 atoms): 42 s on one shared H100.", "r²SCAN single point in our DFT code, 4 runs (263 atoms): 127 to 769 s each on 16 vCPUs (AMD EPYC 9755, Intel Xeon, Intel Xeon 6975P-C).", "r²SCAN relaxation of a reaction's end in our DFT code, 7 runs (261 to 263 atoms): 136 to 687 s each on 16 vCPUs (AMD EPYC, Intel Xeon).", "search of the reaction's routes with the learned potential PET-MAD (263 atoms): 703 s on 16 vCPUs (AMD EPYC).", "r²SCAN elastic band in our DFT code, 3 runs (263 atoms): 808 to 2,818 s each on 32 vCPUs (AMD EPYC, Intel Xeon).", "HSE06 relaxation in our DFT code (262 atoms): 330 s on 32 vCPUs (AMD EPYC).", "HSE06 single point with a search for lower states in our DFT code (262 atoms): 55 s on one H200.", "HSE06 relaxation of a reaction's end in our DFT code, 3 runs (261 to 263 atoms): 236 to 545 s each on 32 vCPUs (AMD EPYC).", "HSE06 elastic band in our DFT code (263 atoms): 180 s on one H100.", "HSE06 single point with a search for lower states in our DFT code, 4 runs (261 to 263 atoms): 53 to 56 s each on one H100.", "HISS single point with a search for lower states in our DFT code, 5 runs (261 to 263 atoms): 68 to 74 s each on one H100.", "RPBE single point with a search for lower states in our DFT code, 5 runs (261 to 263 atoms): 92 to 440 s each on 32 vCPUs (AMD EPYC, Intel Xeon).", "r²SCAN+rVV10 single point with a search for lower states in our DFT code, 5 runs (261 to 263 atoms): 99 to 279 s each on 32 vCPUs (AMD EPYC).", "r²SCAN displacements of hydrogen in our DFT code, 3 runs (263 atoms): 543 to 798 s each on 16 vCPUs (AMD EPYC, Intel Xeon)."]}